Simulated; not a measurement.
{"formula": "CaLaSb", "space_group": "I4/mmm", "property": "magnetic moments under pressure", "method": {"name": "r²SCAN+rVV10, from cells of slightly less and more volume with the shape and atoms relaxed, at 0 K", "program": "dft", "known_error": "In our tests of r²SCAN on three strongly magnetic metals, the net moment's fall with pressure was within 12% of the measured one in two of them, but three times too small in YFe₂, and in 29 crystals whose d ln m/d ln V was 1 or more, another meta-GGA found no magnetic order in half, and typically differed by a factor of two in the rest."}, "notes": ["The values leave out spin–orbit coupling."], "caution": "The crystal's structure or ground state is in some doubt; see the notes after the results.", "structure": {"cell": {"a": 4.684, "c": 17.377}, "sites": [["Ca", "4c", 0, 0.5, 0], ["La", "4e", 0, 0, 0.1785], ["Sb", "4e", 0, 0, 0.3678]], "relaxed_in": "r²SCAN+rVV10", "starting_structure": "a calculated one, made by putting other elements into a structure from the Materials Project or the Crystallography Open Database and relaxing it with the learned potential PET-OMat"}, "values": {"log_moment_slope_with_log_volume": 0.0, "hydrostatic_bulk_modulus_GPa": 50.8}, "ground_state": {"method": "r²SCAN+rVV10", "program": "dft", "energy_above_hull_meV_per_atom": 0, "magnetic_order": "antiferromagnetic"}, "notes_on_the_results": {"notes": ["With 2% less and more volume (steps of 0.02 in ln V), and the shape and atoms relaxed, in the same magnetic order, the pressure changes by +1.06 and −0.97 GPa, which is a bulk modulus of 50.8 GPa. Each 1% of volume changes a by 0.36% and c by 0.27%.", "The integral of the spin density's size, which is 0.18 μB per atom, changes by +0.01% when squeezed and by +0.03% when stretched, so d ln m/d ln V is 0.00.", "The remaining notes are on the crystal's structure and ground state.", "Only some starts reach its moments, and DFT often gives such a metal moments that the real one lacks, so this one's may not be real."]}, "run_times": {"this_property": ["r²SCAN+rVV10 relaxation in a fixed cell, 5 runs (6 atoms, 512 k-points, spin-polarised): from 27 s (2 steps) to 39 s (4 steps) on 16 vCPUs (AMD EPYC), summing to 2.6 min."]}}